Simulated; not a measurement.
{"formula": "Zn2SnSe4", "space_group": "I-4", "property": "point defect", "of": {"defect": "interstitial Se"}, "method": {"name": "r²SCAN+rVV10 supercell at one k-point, searched from several starting structures in PBEsol, corrected for its size, and set against HSE06's band edges", "program": "VASP 6.6.1, with our DFT code for the band edges and the permittivity, and pydefect 0.10.1 for the correction"}, "notes": ["Charges from +4 to −2 were calculated, in a supercell of 56 atoms whose images lie 11.2 Å apart. There, at one mean-value k-point, away from Γ, VASP relaxed 23 defect structures with PBEsol, and then, with r²SCAN+rVV10, the best at each charge that the defect held. A relaxation stops, often at its first step in the second functional, once it is predicted to gain under 4 meV more in the first or 8 meV in the second, and that gain is counted. One that runs out of steps may have up to 50 meV left. The size correction (after Kumagai and Oba) uses a static permittivity of 10.3 to 10.5 by axis.", "The remaining notes are on the crystal's structure and ground state.", "The gap in r²SCAN+rVV10 is typically 20 to 30% too narrow, by our tests.", "With spin–orbit coupling a gap in r²SCAN+rVV10 is usually too narrow, so it needn't be nearer the real one than the gap without."], "caution": "Some of these results are doubtful; see the notes after them.", "values": {"host_band_gap_eV": 1.77, "stable_charges": [2, 1, 0], "transition_levels": [{"charges": "+2/+1", "above_valence_band_eV": 0.52, "below_conduction_band_eV": 1.25}, {"charges": "+1/0", "above_valence_band_eV": 0.53, "below_conduction_band_eV": 1.24}], "formation_energy_with_fermi_level_at_valence_band_top_eV": {"+3": 1.42, "+2": 0.92, "+1": 1.45, "0": 1.97, "-1": 4.08, "-2": 5.91}, "formation_energy_with_fermi_level_in_mid_gap_eV": 1.97, "growth_for_these_energies": {"favours_the_defect": "most", "chemical_potentials_from_elements_at_0_K_eV": {"Se": 0.0}, "in_equilibrium_with": ["the phases into which the crystal would decompose, in its place", "elemental Se"]}, "opposite_growth": {"chemical_potentials_from_elements_at_0_K_eV": {"Se": -0.37}, "in_equilibrium_with": ["the phases into which the crystal would decompose, in its place", "solid SnSe₂ from the Materials Project", "solid SnSe from the Materials Project"], "adds_to_formation_energy_eV": 0.37}, "unpaired_electrons": {"+2": 0, "+1": 1, "0": 0}, "capture_of_a_carrier": {"charge_before": 1, "captures": "electron", "zero_phonon_line_eV": 1.24, "relaxation_energy_eV": 0.46, "mean_phonon_energy_meV": 17, "huang_rhys_factor": 26.3, "classical_barrier_to_nonradiative_capture_eV": 0.33, "emission_peak_if_radiative_eV": 0.78, "emission_width_at_300_K_eV": 0.37}}, "structure": {"cell": {"a": 5.586, "c": 11.244}, "sites": [["Zn", "2a", 0, 0, 0], ["Zn", "2c", 0, 0.5, 0.25], ["Sn", "2b", 0, 0, 0.5], ["Se", "8g", 0.2277, 0.2586, 0.8634]], "relaxed_in": "r²SCAN+rVV10", "starting_structure": "a calculated one from the Alexandria database"}, "ground_state": {"method": "r²SCAN+rVV10", "program": "our DFT code", "energy_above_hull_meV_per_atom": 27, "magnetic_order": "none"}, "notes_on_the_results": {"notes": ["Aligned by the mean electrostatic potential, HSE06's valence-band top lies 0.29 eV below r²SCAN+rVV10's, and its conduction-band bottom 0.23 eV above r²SCAN+rVV10's, whose gap is 1.25 eV with the supercell's settings. These values leave out spin–orbit coupling, which narrows the ground state's gap by 0.11 eV. Unless it is said below, a deep level stays put while those edges move, so its depth changes by that edge's shift.", "No negative state was found to be stable in the gap (though the crossing (0/−1) lies only 0.34 eV inside the conduction band).", "At a charge of 0, it has 2 Se at 2.45 to 2.81 Å and 1 Sn at 2.58 Å, and one Se atom has moved 1.3 Å away from it. At a charge of +1, with one unpaired electron and 51% of the atoms' spin on one Se, it has 3 Se at 2.47 to 2.94 Å and 1 Sn at 2.79 Å, and one Se atom has moved 1.0 Å away from it. At a charge of +2, it has 3 Se at 2.51 to 2.58 Å.", "At a charge of −2 it or the atoms near it can rearrange, but the best such structure that was found misses being stable by 0.40 eV where it comes nearest: it has 2 Se at 2.50 to 2.70 Å, 1 Sn at 2.56 Å and 1 Zn at 3.01 Å, and one Sn atom has moved 1.4 Å away from it.", "These energies put the crystal 27 meV per atom above its competing phases of other formulas, which is within the functional's error, so it is taken as level with them, which narrows the chemical potentials' range or fixes them.", "At a charge of +1 the defect can capture an electron from the conduction-band bottom, which frees 1.24 eV. The atoms then move, by 5.6 amu^½ Å in mass-weighted distance, and give 0.46 eV to phonons, so the emission peaks at 0.78 eV. Of that relaxation, 0.07 eV is the correction for the cell's size, mostly for the ions' polarisation beyond it. The motion and its forces are only those within the cell. By the forces that set off that motion, the phonons' mean energy is 17 meV, and so the Huang–Rhys factor is 26. That makes the band 0.21 eV wide at half its height in the cold, and 0.37 eV at 300 K. The two states' parabolas cross 0.33 eV up, which is the classical barrier to capture without light. Any error in HSE06's gap passes into these energies. Stiff modes rule the phonons' mean energy, so the Huang–Rhys factor is a lower bound. In our tests in GaN, this method's emission peaks were 0.15 to 0.9 eV too low.", "With the Fermi level at the valence-band top, the formation energy is 2.09 eV at a charge of +4. By these runs that charge is never stable, and in a larger cell the defect may not keep it.", "The size correction reaches 1.8 eV, so the energy at a charge of +3 is less sure. The charge +1 is stable by only 0.01 eV, which is within this method's error, so it may not be stable at all. Each charge's spin was chosen at a k-point that splits degenerate levels, and in PBEsol unless another came close there, so a higher one may be the true one. Only its likeliest places were calculated, so a lower one may have been missed. Only the nearest neighbours are listed, so longer bonds may be left out.", "Another form of this crystal is 2 meV per atom lower, so this one may be unstable to a distortion that this supercell can't hold."], "on_the_method": {"known_error": "This sort of defect wasn't checked systematically, but donors' levels deeper than 0.1 eV were 0.4 eV from measured ones on average, and anion vacancies' 0.6 eV; formation energies were 0.5 eV off for Schottky and Frenkel pairs, nearly all in halides, and a like calculation of neutral oxygen vacancies was 0.8 eV off."}}, "run_times": {"this_property": ["Our DFT code, r²SCAN single point, 2 runs (7 atoms): 6 s (4×4×4 k-mesh) and 11 s (245 k-points) on 4 vCPUs (AMD EPYC).", "Our DFT code, r²SCAN single point with band energies, 3 runs (7 atoms): from 7 s (4×4×4 k-mesh, bands at 3 k-points) to 11 s (4×4×4 k-mesh, bands at 49 k-points) on 4 vCPUs (AMD EPYC), summing to 26 s.", "Our DFT code, HSE06 single point with band energies (7 atoms, 5×5×5 k-mesh, bands at 2 k-points): 86 s on 16 vCPUs (AMD EPYC).", "Our DFT code, r²SCAN DFPT Γ-point phonons, permittivity and Born charges with their ground state (7 atoms, 128 k-points, further k-points of its own for the field's response): 49 s on 16 vCPUs (AMD EPYC).", "pydefect, finite-size charge corrections, 25 runs: 2 to 3 s each on 4 vCPUs (AMD EPYC), summing to 55 s.", "Its runs, timed or not, include those on the perfect crystal, and any on an element, but not those behind its hull of competing phases."]}}